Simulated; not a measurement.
{"material": "TiZn₃ on GaSb(001)", "family": "metallic compounds on III–V and II–VI semiconductors", "design": {"semiconductor": "GaSb", "face": "(001)", "contact": "TiZn3"}, "name": "TiZn₃ on GaSb(001)", "semiconductor": "GaSb", "semiconductor_face": "(001)", "contact": "TiZn3", "contact_structure": "relaxed from COD 1527931", "contact_space_group": "Pm-3m", "spin": "none, so any magnetic order is left out", "terminating_element": null, "segregated_element": null, "method": "Periodic cells of alternating semiconductor and contact, each with two interfaces and its own orientation of the contact, which takes the strain. The learned potential PET-MAD chose each cell's endings and arrangement. Our DFT code then relaxed all but the semiconductor's middle in r²SCAN (PAW, 480 eV). A barrier joins r²SCAN's Fermi level to the bulk's HSE06 band edges through the electrostatic potential in that middle, with spin–orbit coupling in the valence edge. It and the interface energy are means of the cell's two interfaces. The interface energy is against the bulk semiconductor and the strained contact, whose strain energy is the learned potential's, at the chemical potentials given, and against the pure element for any added atoms. A relaxation has settled once its forces are under 0.12 eV/Å and the next step promises under 0.03 eV, or once they are under 0.35 eV/Å and two steps have gained under 0.03 eV.", "check_against_measurements": {"summary": "This method failed its comparison with measurements on such contacts. Against 47 published barriers of cleanly laid contacts on III–V crystals, nearly all pure metals and two on an antimony-covered face, it was 0.30 eV off (root mean square), and 0.19 eV too low on average. The difference between two contacts on one crystal was 0.22 eV off, which is worse than the 0.17 eV of predicting none, though the difference between two semiconductors under one metal did beat that. These compounds, the ordered alloys and interface energies are unchecked. So these values are this method's, and aren't known to be a real contact's.", "properties": {}}, "notes": ["with one cell, the barrier is that of the arrangement found, and another search could give a different one", "every interface is clean and at 0 K; the search lets the outer 3 to 4 Å of each crystal mix, which for a reactive metal can take up most or all of the contact, as that may be only 11 Å thick", "the search is short and can miss the lowest arrangement, and the barriers have no image lowering or band bending", "the k-mesh is shifted to leave out the zone's centre, so states at a band's very edge aren't sampled; a negative barrier means that the Fermi level lies in the band, and its size is rough", "VASP supplied the band edges' small steps from the k-mesh to the true extrema, and the spin–orbit shift"], "electron_barrier_eV": 0.38, "hole_barrier_eV": 0.16, "hse06_band_gap_eV": 0.54, "interface_energy_J_per_m2": 0.66, "values_are": "means over the cells", "cells_without_a_result": 0, "barrier_standard_error_eV": 0.14, "barrier_standard_error_is": "from the 0.14 eV by which such a contact's cells usually scatter", "chemical_potentials_against_the_elements_eV": {"Ga": -0.23, "Sb": -0.23, "Ti": -0.45, "Zn": -0.15}, "cells": [{"contact_face": "(100)", "contact_strains_percent": [-0.0, -0.0], "area_angstrom2": 75.2, "formula": "Ga36Sb35Ti22Zn49", "electron_barrier_eV": 0.38, "hole_barrier_eV": 0.16, "interface_energy_J_per_m2": 0.66, "k_mesh": [4, 4, 1], "largest_force_eV_per_angstrom": 0.069, "relaxation_settled": true, "thickest_mixed_layer_angstrom": 0.5, "contact_atoms": 71, "contact_atoms_over_3.6_angstrom_from_the_semiconductors": 46, "structure_from_the_learned_potential": {"lattice_angstrom": [[8.672, 0.0, 0.0], [0.0, 8.672, 0.0], [-4.208, -0.921, 40.001]], "species": ["Zn", "Zn", "Zn", "Zn", "Zn", "Zn", "Zn", "Zn", "Zn", "Zn", "Zn", "Zn", "Ti", "Zn", "Zn", "Ti", "Ti", "Ti", "Ti", "Sb", "Sb", "Ga", "Sb", "Ga", "Ga", "Ga", "Ga", "Sb", "Sb", "Sb", "Sb", "Ga", "Ga", "Ga", "Ga", "Sb", "Sb", "Sb", "Sb", "Ga", "Ga", "Ga", "Ga", "Sb", "Sb", "Sb", "Sb", "Ga", "Ga", "Ga", "Ga", "Sb", "Sb", "Sb", "Sb", "Ga", "Ga", "Ga", "Ga", "Sb", "Sb", "Sb", "Sb", "Ga", "Ga", "Ga", "Ga", "Sb", "Sb", "Sb", "Sb", "Ga", "Ga", "Ga", "Ga", "Sb", "Sb", "Sb", "Sb", "Ga", "Ga", "Ga", "Ga", "Sb", "Ti", "Sb", "Ti", "Sb", "Sb", "Ga", "Ga", "Ga", "Ti", "Ti", "Ti", "Zn", "Ti", "Zn", "Ti", "Zn", "Zn", "Zn", "Zn", "Zn", "Zn", "Zn", "Zn", "Zn", "Zn", "Zn", "Zn", "Zn", "Ti", "Ti", "Ti", "Ti", "Ti", "Zn", "Zn", "Zn", "Zn", "Zn", "Zn", "Zn", "Zn", "Zn", "Zn", "Zn", "Zn", "Zn", "Zn", "Zn", "Ti", "Ti", "Ti", "Ti", "Ti", "Zn", "Zn", "Zn", "Zn", "Zn"], "cartesian_positions_angstrom": [[6.51, 8.057, -16.202], [5.478, 4.975, -16.198], [2.465, 5.98, -16.175], [3.415, 0.392, -16.115], [0.154, 6.967, -16.1], [0.92, 0.945, -16.085], [4.446, 2.686, -16.091], [8.019, 4.404, -16.084], [7.05, 1.919, -16.073], [1.86, 3.464, -15.998], [4.484, 7.033, -15.41], [6.21, 3.542, -14.194], [6.894, 6.187, -14.205], [1.024, 5.249, -14.148], [2.657, 1.842, -14.131], [3.683, 4.617, -14.163], [5.333, 0.807, -14.153], [2.026, 7.785, -14.103], [0.072, 2.613, -13.918], [8.04, 8.624, -13.788], [4.527, 7.043, -12.771], [7.96, 4.558, -12.408], [4.41, 2.703, -12.293], [1.895, 6.327, -11.788], [7.138, 2.026, -11.728], [1.55, 2.182, -11.705], [6.721, 6.455, -11.31], [2.106, 8.63, -10.169], [2.036, 4.302, -10.02], [6.661, 0.033, -9.938], [6.481, 4.194, -9.866], [4.309, 0.024, -8.588], [4.207, 4.338, -8.439], [0.122, 8.666, -8.402], [8.647, 4.36, -8.367], [4.328, 6.544, -6.95], [4.316, 2.145, -6.934], [0.006, 6.522, -6.862], [0.019, 2.166, -6.88], [6.504, 2.168, -5.366], [6.504, 6.504, -5.366], [2.168, 2.168, -5.366], [2.168, 6.504, -5.366], [6.504, 4.336, -3.833], [6.504, 8.672, -3.833], [2.168, 4.336, -3.833], [2.168, 8.672, -3.833], [0.0, 0.0, -2.3], [0.0, 4.336, -2.3], [4.336, 0.0, -2.3], [4.336, 4.336, -2.3], [0.0, 2.168, -0.766], [0.0, 6.504, -0.766], [4.336, 2.168, -0.766], [4.336, 6.504, -0.766], [2.168, 6.504, 0.766], [2.168, 2.168, 0.766], [6.504, 6.504, 0.766], [6.504, 2.168, 0.766], [2.168, 8.672, 2.3], [2.168, 4.336, 2.3], [6.504, 8.672, 2.3], [6.504, 4.336, 2.3], [4.336, 4.336, 3.833], [4.336, 0.0, 3.833], [0.0, 4.336, 3.833], [0.0, 0.0, 3.833], [4.336, 6.504, 5.366], [4.336, 2.168, 5.366], [0.0, 6.504, 5.366], [0.0, 2.168, 5.366], [6.481, 2.244, 6.929], [6.515, 6.575, 6.955], [2.204, 2.103, 6.884], [2.146, 6.418, 6.857], [2.093, 8.56, 8.372], [2.289, 4.27, 8.405], [6.353, 0.102, 8.494], [6.687, 4.416, 8.58], [8.621, 0.762, 9.693], [0.263, 3.533, 9.953], [4.464, 4.162, 10.003], [4.143, 8.412, 10.069], [4.688, 6.334, 11.831], [7.3, 5.092, 11.863], [8.091, 7.826, 11.949], [0.241, 1.89, 12.076], [2.882, 0.959, 12.123], [6.286, 2.463, 12.178], [3.595, 3.548, 12.228], [1.82, 6.758, 12.38], [1.097, 4.342, 12.412], [6.339, 6.863, 14.064], [2.936, 5.258, 14.166], [1.158, -0.005, 14.167], [5.489, 4.354, 14.215], [4.552, 1.793, 14.231], [7.216, 0.84, 14.246], [8.01, 3.491, 14.261], [3.802, 7.865, 14.289], [0.2, 6.018, 14.326], [1.904, 2.646, 14.351], [5.517, 0.009, 16.082], [8.066, 7.792, 16.12], [4.632, 6.085, 16.13], [2.01, 6.956, 16.133], [3.71, 3.513, 16.16], [0.226, 1.721, 16.16], [2.848, 0.888, 16.158], [6.283, 2.627, 16.171], [1.144, 4.38, 16.179], [7.182, 5.23, 16.189], [2.874, 5.244, 18.086], [8.062, 3.471, 18.06], [4.588, 1.731, 18.066], [1.126, 0.006, 18.069], [6.319, 6.957, 18.083], [5.454, 4.35, 18.094], [1.994, 2.619, 18.082], [7.19, 0.872, 18.07], [3.736, 7.821, 18.067], [0.257, 6.089, 18.083], [4.603, 6.088, 20.032], [1.128, 4.343, 19.999], [6.324, 2.617, 20.002], [2.861, 0.866, 20.015], [8.063, 7.824, 20.007], [3.721, 3.482, 20.008], [0.26, 1.742, 20.012], [5.472, 0.017, 20.013], [2.001, 6.961, 20.013], [7.198, 5.217, 20.002], [2.857, 5.218, 21.977], [8.051, 3.484, 21.956], [4.6, 1.752, 21.955], [1.116, 0.002, 21.986], [6.351, 6.958, 21.977], [5.432, 4.333, 21.905], [2.004, 2.579, 21.882], [7.184, 0.922, 21.908], [3.78, 7.84, 21.906], [0.26, 6.076, 21.868]]}, "structure_relaxed_in_r2scan": {"lattice_angstrom": [[8.672, 0.0, 0.0], [0.0, 8.672, 0.0], [-4.201, -0.918, 40.019]], "species": ["Zn", "Zn", "Zn", "Zn", "Zn", "Zn", "Zn", "Zn", "Zn", "Zn", "Zn", "Zn", "Ti", "Zn", "Zn", "Ti", "Ti", "Ti", "Ti", "Sb", "Sb", "Ga", "Sb", "Ga", "Ga", "Ga", "Ga", "Sb", "Sb", "Sb", "Sb", "Ga", "Ga", "Ga", "Ga", "Sb", "Sb", "Sb", "Sb", "Ga", "Ga", "Ga", "Ga", "Sb", "Sb", "Sb", "Sb", "Ga", "Ga", "Ga", "Ga", "Sb", "Sb", "Sb", "Sb", "Ga", "Ga", "Ga", "Ga", "Sb", "Sb", "Sb", "Sb", "Ga", "Ga", "Ga", "Ga", "Sb", "Sb", "Sb", "Sb", "Ga", "Ga", "Ga", "Ga", "Sb", "Sb", "Sb", "Sb", "Ga", "Ga", "Ga", "Ga", "Sb", "Ti", "Sb", "Ti", "Sb", "Sb", "Ga", "Ga", "Ga", "Ti", "Ti", "Ti", "Zn", "Ti", "Zn", "Ti", "Zn", "Zn", "Zn", "Zn", "Zn", "Zn", "Zn", "Zn", "Zn", "Zn", "Zn", "Zn", "Zn", "Ti", "Ti", "Ti", "Ti", "Ti", "Zn", "Zn", "Zn", "Zn", "Zn", "Zn", "Zn", "Zn", "Zn", "Zn", "Zn", "Zn", "Zn", "Zn", "Zn", "Ti", "Ti", "Ti", "Ti", "Ti", "Zn", "Zn", "Zn", "Zn", "Zn"], "cartesian_positions_angstrom": [[6.475, 8.025, -16.216], [5.466, 4.984, -16.196], [2.478, 5.996, -16.186], [3.436, 0.352, -16.129], [0.144, 6.979, -16.103], [0.943, 0.948, -16.103], [4.447, 2.675, -16.102], [7.99, 4.395, -16.087], [7.051, 1.876, -16.082], [1.861, 3.486, -16.011], [4.474, 7.017, -15.33], [6.205, 3.524, -14.202], [6.87, 6.199, -14.205], [1.018, 5.26, -14.207], [2.668, 1.833, -14.165], [3.68, 4.613, -14.147], [5.324, 0.773, -14.148], [2.025, 7.8, -14.088], [0.082, 2.587, -13.948], [8.032, 8.615, -13.784], [4.512, 7.04, -12.703], [7.992, 4.55, -12.487], [4.417, 2.662, -12.314], [1.833, 6.374, -11.783], [7.164, 2.08, -11.694], [1.531, 2.201, -11.71], [6.744, 6.425, -11.321], [2.107, 8.659, -10.16], [2.042, 4.32, -10.032], [6.668, 0.026, -9.946], [6.473, 4.188, -9.836], [4.315, 0.018, -8.592], [4.198, 4.335, -8.434], [0.12, 8.67, -8.394], [8.661, 4.36, -8.363], [4.332, 6.543, -6.953], [4.312, 2.14, -6.933], [0.006, 6.523, -6.861], [0.022, 2.17, -6.876], [6.504, 2.168, -5.366], [6.504, 6.504, -5.366], [2.168, 2.168, -5.366], [2.168, 6.504, -5.366], [6.504, 4.336, -3.833], [6.504, 8.672, -3.833], [2.168, 4.336, -3.833], [2.168, 8.672, -3.833], [0.0, 0.0, -2.3], [0.0, 4.336, -2.3], [4.336, 0.0, -2.3], [4.336, 4.336, -2.3], [0.0, 2.168, -0.766], [0.0, 6.504, -0.766], [4.336, 2.168, -0.766], [4.336, 6.504, -0.766], [2.168, 6.504, 0.766], [2.168, 2.168, 0.766], [6.504, 6.504, 0.766], [6.504, 2.168, 0.766], [2.168, 8.672, 2.3], [2.168, 4.336, 2.3], [6.504, 8.672, 2.3], [6.504, 4.336, 2.3], [4.336, 4.336, 3.833], [4.336, 0.0, 3.833], [0.0, 4.336, 3.833], [0.0, 0.0, 3.833], [4.336, 6.504, 5.366], [4.336, 2.168, 5.366], [0.0, 6.504, 5.366], [0.0, 2.168, 5.366], [6.48, 2.227, 6.925], [6.514, 6.549, 6.954], [2.206, 2.119, 6.889], [2.148, 6.42, 6.851], [2.117, 8.562, 8.363], [2.255, 4.29, 8.416], [6.396, 0.077, 8.491], [6.661, 4.389, 8.569], [8.661, 0.771, 9.704], [0.222, 3.56, 9.964], [4.44, 4.162, 10.024], [4.183, 8.404, 10.064], [4.714, 6.343, 11.865], [7.318, 5.107, 11.925], [8.087, 7.828, 11.962], [0.231, 1.893, 12.078], [2.87, 0.962, 12.105], [6.28, 2.46, 12.18], [3.588, 3.542, 12.26], [1.834, 6.777, 12.399], [1.111, 4.356, 12.418], [6.347, 6.881, 14.074], [2.952, 5.256, 14.158], [1.143, 0.018, 14.128], [5.502, 4.364, 14.254], [4.558, 1.798, 14.22], [7.205, 0.859, 14.27], [8.03, 3.491, 14.229], [3.79, 7.874, 14.32], [0.209, 6.03, 14.349], [1.918, 2.644, 14.362], [5.513, 0.01, 16.091], [8.071, 7.809, 16.13], [4.63, 6.084, 16.147], [2.005, 6.968, 16.121], [3.716, 3.504, 16.164], [0.229, 1.728, 16.156], [2.846, 0.903, 16.161], [6.298, 2.621, 16.176], [1.158, 4.387, 16.18], [7.194, 5.225, 16.19], [2.874, 5.246, 18.094], [8.077, 3.478, 18.072], [4.588, 1.729, 18.078], [1.128, 0.013, 18.093], [6.323, 6.964, 18.089], [5.456, 4.349, 18.076], [2.009, 2.618, 18.068], [7.194, 0.878, 18.063], [3.735, 7.826, 18.067], [0.259, 6.096, 18.085], [4.605, 6.086, 20.041], [1.14, 4.336, 20.02], [6.323, 2.633, 20.018], [2.868, 0.872, 20.037], [8.054, 7.844, 20.021], [3.716, 3.475, 20.016], [0.257, 1.748, 20.034], [5.485, 0.027, 20.028], [2.017, 6.964, 20.026], [7.172, 5.207, 20.009], [2.861, 5.209, 21.986], [8.049, 3.488, 21.974], [4.606, 1.759, 21.969], [1.123, -0.0, 21.991], [6.352, 6.964, 21.983], [5.434, 4.339, 21.934], [2.007, 2.574, 21.926], [7.186, 0.924, 21.952], [3.777, 7.837, 21.926], [0.26, 6.082, 21.866]]}}], "notes_on_the_results": {"notes": ["the chemical potentials given are in the middle of the range that the two crystals allow; the search could add or remove atoms at those, as if from a reservoir, and the interface energy includes what that gained; had the two crystals been their only source, with pure elements left over, the same cells would give about 1.0 J/m², or less if those elements reacted in turn", "the calculated gap is 0.2 to 0.4 eV narrower than the measured one"]}, "run_times": ["structure search with the learned potential PET-MAD (142 atoms): 991 s on 16 vCPUs (AMD EPYC).", "r²SCAN relaxation in our DFT code (142 atoms): 155 s on 16 vCPUs (AMD EPYC).", "r²SCAN single point in our DFT code (142 atoms): 408 s on 60 vCPUs (AMD EPYC)."]}